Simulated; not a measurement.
{"formula": "Ba4Ag3Ge20", "space_group": "Pm-3n", "property": "relaxed structure and ground state", "method": {"name": "SCAN", "program": "VASP 6.6.1", "in_general": "The crystal is relaxed with density functional theory in VASP, a plane-wave PAW code, using SCAN, a meta-GGA functional, with spin. DFT starts from a learned potential's guess (PET-MAD or PET-OMat) where that lies near the starting structure, and from the starting structure too where the guess goes far. A few collinear magnetic orders are tried wherever a moment survives, and the relaxation keeps the starting symmetry unless such an order lowers it. All this is at 0 K, for perfectly ordered crystals, without zero-point energy, spin–orbit coupling, a Hubbard U or long-range dispersion forces. VASP gives the energies, forces and stresses, and our own optimiser moves the atoms and the cell, with the stress corrected for the finite cutoff."}, "structure": {"cell": {"a": 10.831}, "sites": [["Ba", "2a", 0, 0, 0], ["Ba", "6c", 0.25, 0, 0.5], ["Ag", "6d", 0.25, 0.5, 0], ["Ge", "16i", 0.1831, 0.1831, 0.1831], ["Ge", "24k", 0, 0.116, 0.3086]], "relaxed_in": "SCAN", "starting_structure": "a calculated one from the Materials Project", "before_relaxation": {"space_group": "Pm-3n", "cell": {"a": 11.02}, "sites": [["Ba", "2a", 0, 0, 0], ["Ba", "6c", 0.25, 0, 0.5], ["Ag", "6d", 0.25, 0.5, 0], ["Ge", "16i", 0.1829, 0.1829, 0.1829], ["Ge", "24k", 0, 0.1152, 0.3073]]}}, "values": {"volume_Å3_per_atom": 23.53, "density_g_per_cm3": 6.08, "formation_energy_eV_per_atom": -0.32, "band_gap_eV": 0.0, "magnetic_order": "none"}, "notes_on_the_results": {"notes": ["Relaxed Ba₄Ag₃Ge₂₀: space group Pm-3n, 54 atoms in the primitive cell, 23.53 Å³ per atom, 6.08 g/cm³", "Neighbours: Ba1 has 20 Ge (8 at 3.44 and 12 at 3.57 Å). Ba2 has 20 Ge (8 at 3.63, 8 at 4.03 and 4 at 4.21 Å) and 4 Ag at 3.83 Å. Ag has 4 Ge at 2.53 Å and 4 Ba at 3.83 Å. Ge1 has 4 Ge at 2.51 Å, 4 Ba (1 at 3.44 and 3 at 4.03 Å) and 3 Ag at 4.03 Å [9 more Ge at 3.97 to 4.06 Å]. Ge2 has 3 Ge at 2.51 Å, 1 Ag at 2.53 Å and 4 Ba (1 at 3.57, 2 at 3.63 and 1 at 4.21 Å) [11 more Ge at 4.03 to 4.15 Å].", "Formation energy: −0.320 eV per atom, from bcc Ba (space group Im-3m), fcc Ag (space group Fm-3m) and Ge (space group Fd-3m).", "Magnetism: no moments survive from a start with parallel spins.", "Band gap (SCAN): none, so it is a metal. Its Fermi level lies about 0.1 eV below a gap of about 0.4 eV, with 2 holes between them for every 54 atoms. The density of states at the Fermi level, averaged over about 0.1 eV, is 0.29 per eV per atom."]}, "run_times": {"this_calculation": ["The learned potential PET-MAD, first guess at the structure, which DFT may not use (54 atoms): 9 s on 4 vCPUs (AMD EPYC).", "VASP, SCAN single point, 2 runs (54 atoms): 22 min (4 k-points, spin-polarised, light settings) and 40 min (54 k-points) on 16 vCPUs.", "The learned potential PET-OMat, finite-difference Hessian to precondition DFT's relaxation (54 atoms): 8 s on 4 vCPUs (AMD EPYC).", "VASP, SCAN relaxation (54 atoms, 3×3×3 k-mesh, 4 steps): 65 min on 32 vCPUs (AMD EPYC).", "VASP, SCAN single point with band energies (54 atoms, 54 k-points, bands at 26 k-points): 2.6 h on 32 vCPUs (Intel Xeon).", "Together these used 136 vCPU-hours."]}}